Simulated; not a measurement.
{"material": "amorphous SiO₂/largely crystalline HfO₂ with an oxide layer of 75% Li and 25% Sc", "family": "dipole layers between amorphous silica and largely crystalline hafnia", "design": {"dopant": "Li", "codopant": "Sc", "share": 25}, "added_cations_1e14_per_cm2": {"Li": 5.44, "Sc": 1.81}, "method": "Learned potentials made this structure. NEP89 quenched the two films, and PET-MAD relaxed them, and then, with every mass set to 25 u, melted the middle of the stack at 5000 K, held it at 3200 K for 4.5 ps, cooled it to 1400 K in 9 ps and then to 100 K, and relaxed it. r²SCAN at 500 eV (PAW, Γ point, dipole correction) then relaxed it for up to 12 steps, towards 0.12 eV/Å. Atoms tagged 0 stayed where the potentials put them, and those tagged 2 moved as one body. The undoped stacks' and crystalline oxides' values were calculated beforehand in the DFT code, with the same PAW files. A threshold shift is the vacuum step of a blank, which is the same stack with a layer of HfO₂, less this stack's.", "check_against_measurements": "This method missed its check: for six elements, differences between mean shifts were 0.32 V off, where 0.25 was allowed and predicting no change gives 0.44. That supports a large change's direction, and not its size. The other quantities are unchecked. No measured shift was compared for Li. Measured with Sc alone, in other stacks: −0.05 V for a whole film of its oxide, with fixed charge taken out (Adachi et al., ECS Transactions 11(4), 157, 2007).", "limits": "There is no silicon channel, gate metal or fixed charge, and the layer was put at the interface by hand. The potentials have no explicit long-range electrostatics. PET-MAD's energies favour large dipoles more than r²SCAN's do, so it probably exaggerates differences between layers. The slab's free faces can set its gap. The melt's height is fixed by an assumed volume for each oxide, which the added thickness mostly repeats.", "note": "This is one small glass. Its step scatters from glass to glass by 0.6 to 1.2 V, depending on the layer, so only the mean of many is a prediction. A state's shares are as the DFT code divides it among the atoms, and another division would give other shares.", "zero_of_the_shifts": "The blank only adds HfO₂ to HfO₂, which should shift nothing, yet its vacuum step lies 0.26 ± 0.05 V from that of the stack with no layer, for an unknown cause. So the zero of these shifts is unsure by about that much, and those from the blank were mostly more negative than the measured ones.", "threshold_shift_of_all_cells_V": {"mean": -0.676, "standard_error": 0.066, "cells": 127, "mean_from_the_stack_with_no_layer": -0.414}, "r2SCAN": {"vacuum_step_hafnia_less_silica_eV": -0.691, "slab_gap_eV": 4.473, "highest_filled_state_shares": {"O": 0.94, "Si": 0.0, "Hf": 0.04, "Li": 0.01, "Sc": 0.0}, "lowest_empty_state_shares": {"O": 0.39, "Si": 0.0, "Hf": 0.61, "Li": 0.0, "Sc": 0.0}, "threshold_shift_V": -0.731, "largest_force_left_eV_per_angstrom": 0.108, "dopants": {"Li": {"effective_coordination_number": 3.26, "oxygen_bond_angstrom": 1.968, "share_of_its_oxygens_on_Si": 0.65, "share_of_its_oxygens_on_Hf": 0.59}, "Sc": {"effective_coordination_number": 4.68, "oxygen_bond_angstrom": 2.037, "share_of_its_oxygens_on_Si": 0.3, "share_of_its_oxygens_on_Hf": 0.8}}, "Si_O_Si_bridges": 41, "oxygens_on_one_Si": 14, "O_O_bonds": 0}, "structure_from_the_learned_potentials": {"cell_angstrom": [10.5, 10.5, 28.0], "elements": "O O Si O O O O O O Si Si O Si Si Si O O O Si O O O Si O O O Si Si O O Si O O O Si O Si O O Si O O O O O Si O Si O Si Si O O Si Si Si O O O O O Si O O O O Si Si O O O O Hf Hf O Hf O O Hf O Hf O O Hf Hf O Hf O Hf O O O O O O Hf O O O O O Hf O Hf O O Hf Hf O O Hf O O O O O O O O O Hf O O O O Hf O O Hf Hf Hf O O Hf O Hf Hf O O O O O Hf O O O Li O O O Sc Sc Li Li Li Li Li O", "tags": "10000100011111010100010000011110100100011101110110011100100100010010101011121212111122212122221111112211112121212221212212112212111122222222112211111111111111", "positions_angstrom": [[5.19, 4.264, 10.435], [2.27, 1.735, 8.66], [4.449, 5.534, 6.462], [8.019, 7.15, 5.47], [8.524, 3.012, 6.694], [10.092, 6.548, 10.695], [5.318, 6.712, 5.722], [0.569, 9.319, 8.91], [6.514, 10.289, 7.96], [2.145, 1.79, 10.271], [2.743, 9.387, 10.581], [5.77, 8.46, 9.907], [8.475, 9.136, 14.73], [9.746, 2.914, 10.376], [6.81, 8.898, 8.778], [9.95, 8.618, 15.164], [5.598, 1.404, 6.097], [8.317, 9.089, 9.41], [6.651, 0.181, 6.362], [6.735, 7.722, 7.668], [9.37, 0.597, 8.114], [5.979, 2.078, 11.899], [8.494, 4.187, 7.807], [1.124, 5.967, 8.586], [9.398, 8.479, 7.161], [2.342, 7.92, 7.439], [1.857, 1.486, 7.072], [9.42, 5.611, 11.91], [3.456, 2.358, 11.047], [3.963, 9.184, 11.607], [4.182, 9.821, 15.184], [7.057, 4.287, 8.507], [8.004, 8.211, 13.489], [2.818, 5.676, 6.368], [5.484, 4.293, 8.852], [4.494, 4.044, 12.893], [4.62, 2.615, 6.595], [8.17, 0.663, 5.925], [8.886, 5.684, 7.391], [5.56, 8.807, 11.487], [1.48, 7.85, 13.159], [6.527, 10.036, 11.775], [1.88, 10.378, 6.84], [6.483, 6.474, 14.763], [10.464, 5.707, 13.16], [1.152, 6.555, 10.177], [4.791, 5.529, 8.058], [1.5, 6.241, 12.993], [1.967, 0.286, 11.026], [1.972, 9.331, 8.074], [1.638, 6.504, 7.119], [7.91, 5.948, 12.389], [9.328, 4.115, 11.378], [7.02, 6.956, 13.32], [9.27, 1.555, 6.79], [6.573, 7.714, 6.048], [1.957, 7.98, 10.357], [0.367, 1.914, 6.513], [4.869, 4.063, 5.863], [6.141, 1.981, 14.994], [4.868, 2.918, 8.196], [9.285, 6.987, 6.508], [3.149, 9.836, 9.066], [5.469, 9.828, 14.237], [9.59, 3.572, 8.835], [6.321, 9.27, 5.575], [4.806, 3.144, 11.607], [9.541, 9.507, 8.417], [0.862, 2.679, 10.625], [3.066, 2.214, 6.275], [1.954, 5.774, 11.411], [0.346, 6.641, 6.117], [4.638, 4.588, 18.337], [8.496, 4.753, 18.336], [8.978, 1.602, 10.854], [3.068, 0.898, 20.993], [4.929, 7.881, 17.203], [8.318, 9.989, 20.514], [4.948, 9.502, 18.482], [6.567, 7.584, 22.527], [6.528, 0.804, 13.472], [8.322, 0.135, 14.073], [10.163, 3.573, 18.035], [6.692, 1.78, 16.895], [10.068, 6.145, 21.004], [3.064, 4.771, 22.478], [8.322, 3.48, 22.1], [3.008, 8.644, 18.568], [4.82, 8.732, 22.098], [2.59, 5.604, 13.957], [1.32, 7.261, 20.712], [4.817, 2.016, 20.707], [4.819, 7.263, 20.709], [3.066, 10.022, 22.461], [8.513, 6.173, 16.894], [8.348, 9.891, 18.384], [2.747, 3.423, 18.342], [3.423, 8.378, 15.253], [7.579, 3.427, 17.257], [10.096, 0.609, 18.964], [10.067, 7.583, 22.527], [3.068, 6.144, 21.004], [3.105, 0.63, 18.894], [1.212, 4.72, 18.41], [5.006, 2.742, 17.615], [6.458, 0.602, 18.762], [6.567, 6.148, 21.001], [3.164, 1.829, 17.2], [10.072, 2.331, 22.521], [2.819, 2.842, 15.478], [8.318, 8.735, 22.099], [4.322, 5.42, 16.53], [8.323, 4.74, 20.521], [1.322, 2.015, 20.702], [1.314, 9.987, 20.514], [1.374, 0.846, 16.893], [6.57, 10.027, 22.47], [9.977, 8.698, 18.286], [4.824, 9.988, 20.515], [10.073, 4.773, 22.478], [1.267, 9.918, 18.35], [3.068, 2.328, 22.527], [6.461, 5.648, 18.597], [10.129, 6.018, 18.918], [4.814, 4.737, 20.522], [4.818, 3.48, 22.102], [8.392, 0.724, 16.921], [6.569, 4.774, 22.472], [1.373, 9.203, 14.602], [6.687, 7.082, 16.738], [3.009, 7.263, 17.053], [3.112, 5.945, 18.849], [8.317, 7.264, 20.71], [10.07, 0.896, 20.994], [6.568, 2.334, 22.523], [1.318, 8.731, 22.098], [6.568, 0.898, 20.995], [3.071, 7.581, 22.53], [10.068, 10.025, 22.469], [8.32, 2.015, 20.707], [6.82, 8.529, 18.516], [1.409, 8.583, 16.665], [1.321, 3.48, 22.1], [1.318, 4.736, 20.519], [1.336, 5.986, 16.84], [7.612, 8.774, 16.077], [4.099, 5.777, 12.119], [0.662, 0.289, 13.707], [4.572, 0.064, 16.655], [2.984, 0.195, 14.544], [3.828, 4.342, 14.799], [10.237, 7.296, 16.948], [9.987, 1.77, 17.499], [1.438, 1.506, 15.04], [9.737, 0.642, 12.564], [7.259, 1.001, 10.63], [2.291, 0.757, 12.886], [5.743, 7.413, 12.346]]}, "structure_after_r2SCAN": {"cell_angstrom": [10.5, 10.5, 28.0], "elements": "O O Si O O O O O O Si Si O Si Si Si O O O Si O O O Si O O O Si Si O O Si O O O Si O Si O O Si O O O O O Si O Si O Si Si O O Si Si Si O O O O O Si O O O O Si Si O O O O Hf Hf O Hf O O Hf O Hf O O Hf Hf O Hf O Hf O O O O O O Hf O O O O O Hf O Hf O O Hf Hf O O Hf O O O O O O O O O Hf O O O O Hf O O Hf Hf Hf O O Hf O Hf Hf O O O O O Hf O O O Li O O O Sc Sc Li Li Li Li Li O", "tags": "10000100011111010100010000011110100100011101110110011100100100010010101011121212111122212122221111112211112121212221212212112212111122222222112211111111111111", "positions_angstrom": [[5.114, 4.36, 10.401], [2.27, 1.735, 8.66], [4.449, 5.534, 6.462], [8.019, 7.15, 5.47], [8.524, 3.012, 6.694], [10.095, 6.64, 10.666], [5.318, 6.712, 5.722], [0.569, 9.319, 8.91], [6.514, 10.289, 7.96], [2.109, 1.82, 10.258], [2.73, 9.419, 10.582], [5.738, 8.478, 9.874], [8.496, 9.362, 14.577], [9.71, 2.989, 10.394], [6.81, 8.898, 8.778], [9.984, 8.862, 14.959], [5.598, 1.404, 6.097], [8.318, 9.08, 9.402], [6.651, 0.181, 6.362], [6.735, 7.722, 7.668], [9.37, 0.597, 8.114], [5.926, 2.211, 11.757], [8.494, 4.187, 7.807], [1.124, 5.967, 8.586], [9.398, 8.479, 7.161], [2.342, 7.92, 7.439], [1.857, 1.486, 7.072], [9.452, 5.727, 11.911], [3.37, 2.45, 11.075], [3.955, 9.24, 11.595], [4.176, 10.132, 15.0], [7.057, 4.287, 8.507], [7.997, 8.395, 13.38], [2.818, 5.676, 6.368], [5.484, 4.293, 8.852], [4.467, 4.19, 12.842], [4.62, 2.615, 6.595], [8.17, 0.663, 5.925], [8.886, 5.684, 7.391], [5.551, 8.905, 11.438], [1.442, 8.088, 12.989], [6.494, 10.168, 11.638], [1.88, 10.378, 6.84], [6.489, 6.674, 14.708], [10.509, 5.874, 13.15], [1.151, 6.6, 10.151], [4.791, 5.529, 8.058], [1.52, 6.469, 12.928], [1.956, 0.322, 10.996], [1.972, 9.331, 8.074], [1.638, 6.504, 7.119], [7.947, 6.068, 12.391], [9.382, 4.219, 11.391], [7.045, 7.112, 13.27], [9.27, 1.555, 6.79], [6.573, 7.714, 6.048], [1.978, 8.007, 10.299], [0.367, 1.914, 6.513], [4.869, 4.063, 5.863], [6.185, 2.243, 14.766], [4.868, 2.918, 8.196], [9.285, 6.987, 6.508], [3.149, 9.836, 9.066], [5.511, 10.057, 14.122], [9.59, 3.572, 8.835], [6.321, 9.27, 5.575], [4.731, 3.262, 11.575], [9.541, 9.507, 8.417], [0.809, 2.673, 10.619], [3.066, 2.214, 6.275], [1.95, 5.85, 11.389], [0.346, 6.641, 6.117], [4.606, 4.912, 18.15], [8.498, 5.09, 18.134], [8.865, 1.721, 10.85], [3.044, 1.27, 20.771], [4.91, 8.3, 16.94], [8.294, 10.362, 20.292], [4.912, 9.866, 18.276], [6.542, 7.957, 22.305], [6.56, 1.002, 13.311], [8.357, 0.338, 13.885], [10.152, 3.932, 17.789], [6.678, 2.122, 16.688], [10.043, 6.518, 20.782], [3.04, 5.144, 22.256], [8.297, 3.853, 21.878], [2.998, 8.989, 18.384], [4.795, 9.105, 21.876], [2.7, 5.956, 13.86], [1.295, 7.634, 20.49], [4.792, 2.388, 20.485], [4.794, 7.636, 20.487], [3.042, 10.394, 22.239], [8.511, 6.504, 16.714], [8.327, 10.242, 18.157], [2.739, 3.76, 18.162], [3.376, 8.708, 15.042], [7.524, 3.774, 17.104], [10.066, 0.972, 18.735], [10.042, 7.956, 22.305], [3.044, 6.517, 20.782], [3.082, 0.981, 18.676], [1.206, 5.062, 18.194], [4.956, 3.126, 17.285], [6.43, 0.978, 18.526], [6.543, 6.52, 20.779], [3.125, 2.164, 16.995], [10.048, 2.703, 22.299], [2.71, 3.196, 15.306], [8.294, 9.108, 21.877], [4.314, 5.798, 16.386], [8.299, 5.112, 20.299], [1.298, 2.388, 20.48], [1.289, 10.359, 20.292], [1.341, 1.175, 16.677], [6.546, 10.4, 22.248], [9.951, 9.053, 18.08], [4.799, 10.36, 20.293], [10.048, 5.146, 22.256], [1.234, 10.265, 18.142], [3.044, 2.7, 22.305], [6.438, 6.027, 18.402], [10.137, 6.376, 18.694], [4.789, 5.11, 20.3], [4.793, 3.853, 21.88], [8.376, 1.082, 16.691], [6.544, 5.146, 22.25], [1.38, 9.497, 14.413], [6.662, 7.398, 16.653], [3.006, 7.611, 16.872], [3.087, 6.296, 18.643], [8.292, 7.637, 20.488], [10.046, 1.268, 20.772], [6.544, 2.706, 22.301], [1.294, 9.103, 21.876], [6.544, 1.271, 20.773], [3.046, 7.954, 22.308], [10.043, 10.398, 22.247], [8.295, 2.388, 20.485], [6.777, 8.888, 18.354], [1.4, 8.92, 16.489], [1.296, 3.852, 21.878], [1.294, 5.108, 20.297], [1.34, 6.317, 16.618], [7.671, 9.065, 15.957], [4.092, 5.948, 12.122], [0.664, 0.586, 13.553], [4.527, 0.419, 16.452], [3.019, 0.527, 14.326], [3.85, 4.619, 14.723], [10.23, 7.606, 16.771], [9.979, 2.113, 17.249], [1.35, 1.857, 14.86], [9.685, 0.823, 12.468], [7.151, 1.135, 10.502], [2.286, 1.109, 12.769], [5.763, 7.523, 12.299]]}, "run_times": ["melt and quench of 2 cells with the learned potential PET-MAD, 64 runs (158 atoms): 2,094 to 6,253 s each on 4 vCPUs (AMD EPYC, Intel Xeon).", "r²SCAN relaxation, 127 runs (158 atoms): 86 to 1,004 s each on 16 vCPUs (AMD EPYC, Intel Xeon).", "HSE06 single point, 4 runs (158 atoms): 359 to 595 s each on 16 vCPUs (AMD EPYC, Intel Xeon)."]}